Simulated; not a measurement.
{"formula": "Cs8Au2S3", "space_group": "Cmmm", "property": "relaxed structure and formation energy", "method": {"name": "r²SCAN+rVV10", "program": "our DFT code"}, "notes": ["A learned potential took the relaxation's first steps, and DFT finished it. No distortion of lower symmetry was looked for, except any that an order of spins or orbitals brings, so the crystal may be unstable against one.", "The values with spin–orbit coupling rest on a further run, with no atom moved. All the others leave it out. In our tests on six compounds, our DFT code and VASP differed by 0.01 eV per atom on average in the coupling's effect on the formation energy.", "The hull is built from a list of measured and predicted phases of these elements, in the same method. Most of those were relaxed by a learned potential and then loosely by DFT, which in a few left the potential's cell as it was.", "In our tests the cohesive energies of 22 transition metals missed by 0.4 eV per atom on average, and a compound carries its elements' errors in proportion.", "A label such as Cs1 counts that element's sites, in the structure's order.", "The formation energy is relative to bcc Cs, fcc Au and orthorhombic S₈.", "Our list of phases has no other structure of this formula, so none was compared.", "The gap in r²SCAN+rVV10 is typically 20 to 30% too narrow, by our tests."], "values": {"formation_energy_eV_per_atom": -0.903, "energy_above_hull_meV_per_atom": 81, "cohesive_energy_eV_per_atom": 2.68, "band_gap_eV": 1.42, "gap_is_direct": false, "least_direct_gap_eV": 1.49, "density_g_per_cm3": 4.48, "volume_Å3_per_atom": 44.26, "magnetic_order": "none", "formation_energy_with_spin_orbit_eV_per_atom": -0.885, "band_gap_with_spin_orbit_eV": 1.39, "least_direct_gap_with_spin_orbit_eV": 1.46, "dimensions_of_bonding": 3, "is_polar": false, "nearest_neighbours_Å": {"Cs–S": 3.34, "Cs–Au": 3.54}, "neighbours": {"Cs1": "2 S at 3.34 Å and 2 Au at 3.54 Å", "Cs2": "4 S (2 at 3.41 and 2 at 3.74 Å), 1 Cs at 3.60 Å and 2 Au at 3.82 Å [CsS₄, all to one side, with angles of 75, 116 and 123°]", "Cs3": "3 S (1 at 3.35 and 2 at 3.49 Å), 2 Au at 3.68 and 3.85 Å and 1 Cs at 3.75 Å", "Au": "8 Cs at 3.54 to 3.85 Å", "S1": "8 Cs (4 at 3.35 and 4 at 3.41 Å) [SCs₈ cube]", "S2": "8 Cs (2 at 3.34, 4 at 3.49 and 2 at 3.74 Å) [SCs₈ cube]"}, "lowest_mixture_of_other_formulas": [{"formula": "Cs2S", "space_group": "Pnma", "share_of_atoms": 0.692, "formation_energy_eV_per_atom": -1.279, "structure_is_from": "the Materials Project"}, {"formula": "CsAu", "space_group": "Cmcm", "share_of_atoms": 0.308, "formation_energy_eV_per_atom": -0.321, "structure_is_from": "Alexandria"}], "energy_above_that_mixture_meV_per_atom": 81}, "structure": {"cell": {"a": 11.86, "b": 16.757, "c": 5.791}, "sites": [["Cs", "4i", 0, 0.1218, 0], ["Cs", "4i", 0, 0.3926, 0], ["Cs", "8q", 0.2338, 0.388, 0.5], ["Au", "4j", 0, 0.2437, 0.5], ["S", "2c", 0.5, 0, 0.5], ["S", "4g", 0.2234, 0, 0]], "relaxed_in": "r²SCAN+rVV10", "before_relaxation": {"source": "a calculated one from the Alexandria database", "space_group": "Cmmm", "cell": {"a": 12.301, "b": 17.665, "c": 5.85}, "sites": [["Cs", "4i", 0, 0.1161, 0], ["Cs", "4i", 0, 0.3962, 0], ["Cs", "8q", 0.2305, 0.3926, 0.5], ["Au", "4j", 0, 0.2409, 0.5], ["S", "2c", 0.5, 0, 0.5], ["S", "4g", 0.2202, 0, 0]]}}, "notes_on_the_results": {"notes": ["The CsAu in the mixture lies 4 meV per atom below a measured form, which is in space group Pm-3m (COD 1517937).", "The relaxed crystal is itself among the listed phases, one from Alexandria.", "No moments survive from a start with parallel spins.", "The band gap is indirect, from the zone-boundary point k = (0.5, 0.5, 0) to the zone-boundary point k = (0, 1, 0). The least direct gap lies at the zone-boundary point k = (0, 1, 0). Here k is in the reciprocal axes of the conventional cell."], "on_the_method": {"known_error": "On compounds with a large volume per atom in our tests, it missed measured formation enthalpies by 0.06 eV per atom and volumes by 1.7% on average. Its competing phases and elements may have used any of our builds. Put on one zero, their energies agreed within 0.13 meV per atom in nine of ten, but about one magnetic run in fifty ended in another state."}}, "run_times": {"relaxation_and_ground_state": ["The learned potential PET-MAD, first guess at the structure, which DFT may not use (13 atoms): 19 s on 4 vCPUs (AMD EPYC).", "Our DFT code, r²SCAN+rVV10 single point, 2 runs (13 atoms): 8 s (12 k-points) and 15 s (16 k-points, spin-polarised) on 4 vCPUs (AMD EPYC).", "Our DFT code, r²SCAN+rVV10 relaxation, 2 runs (13 atoms): 7 s (80 k-points, 2 steps) and 11 s (16 k-points, 6 steps) on 16 vCPUs (Intel Xeon).", "Our DFT code, r²SCAN+rVV10 single point with band energies, 2 runs (13 atoms, 16 k-points): 8 s (bands at 23 k-points) and 13 s (bands at 38 k-points) on 16 vCPUs (Intel Xeon).", "Our DFT code, r²SCAN+rVV10+SOC single point with band energies (13 atoms, 12 k-points, bands at 11 k-points): 10 s on 16 vCPUs (Intel Xeon).", "Together these used 16 vCPU-minutes."]}}